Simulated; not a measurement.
{"material": "amorphous Sb₅₉S₂₉Te₁₂", "family": "selector and phase-change alloys", "design": {"base": "Sb", "second": "S", "second_percent": 29, "third": "Te", "third_percent": 12, "fourth": null, "fourth_percent": 0}, "nominal_atomic_percent": {"S": 29.0, "Sb": 59.0, "Te": 12.0}, "method": "One cell of this glass, which learned potentials quenched from the melt and DFT then relaxed. One cell's values scatter about the glass's. The melts were cooled under a load, which was chosen to bring six trial glasses near their measured densities. So fast a quench leaves more disorder than a real glass has, and the composition may really crystallise or unmix. VASP then calculated the cells in r²SCAN+rVV10 at one k-point, without spin. A cell counts as relaxed if no force is over 0.15 eV/Å. A learned potential proposes how the ions follow a strain or a field, and directions in which it slides are pinned. That can leave one cell's modulus a fifth too high. The moduli are Voigt's averages, an upper bound. Neighbours are counted within 0.4 Å of the sum of their covalent radii but not across four-membered rings, and their means are over the atoms. The mean bond length averages each kind of bond's median. The formation energy is from the elements' crystals and molecules, whose runs had their own cutoff and k-meshes, with no correction. The electrons' responses are plain r²SCAN's. The spectrum is of independent electrons on a finer mesh, with the empty bands raised by HSE06's shift. Tauc's line is fitted where α is 100,000 to 400,000 per cm. The index is at 1550 nm, from that spectrum alone. The index leaves out the defects' absorption, below the Tauc gap or under 0.25 eV in r²SCAN. A nearly gapless cell's index can be a fifth from the others'.", "check_against_measurements": {"summary": "Against measurements on chalcogenide films and glasses, this method's mean error, and its root-mean-square error in a change, were: density 3% low and 4% (32 cases, and 1 with no value); Young's modulus 14% low and 20% (32 cases); index 7% high and 11% (18 cases); dielectric constant κ 4% high and 24% (8 cases, and 2 with no value); Tauc gap 22% low and 29% (27 cases). Over amorphous materials of all sorts, they were 1% high and 2% for 50 bond lengths, and 1% high and 13% for 53 coordination numbers. Between like materials the Tauc gap did no better than predicting no change. There were too few cases to judge dielectric constant κ. No formation energy or thermal conductivity was compared.", "properties": {"density": {"bar": "met", "least_change_taken_as_resolved": "10%"}, "Young's modulus": {"bar": "missed, with an error in a change of 20%, against a bar of 13% and 44% for predicting no change", "least_change_taken_as_resolved": "22%"}, "refractive index": {"bar": "missed, with an error in a change of 11%, against a bar of 3.5% and 22% for predicting no change", "least_change_taken_as_resolved": "13%"}, "mean bond length": {"bar": "missed, with an error in a change of 2.7% among films, against a bar of 2% and 22% for predicting no change", "least_change_taken_as_resolved": "4%"}, "mean coordination number": {"bar": "missed, with an error in a change of 13% (15% among films), against a bar of 10% and 69% for predicting no change", "least_change_taken_as_resolved": "17%"}}, "failed": {"Tauc gap, between like materials": "an error in a change of 29%, against a bar of 9% and 24% for predicting no change"}}, "atoms_in_the_cell": {"S": 29, "Sb": 60, "Te": 12}, "density_g_per_cm3": 5.226, "youngs_modulus_gpa": 23.312, "mean_coordination": 2.772, "mean_bond_length_angstrom": 2.735, "formation_energy_ev_per_atom": -0.034, "bulk_modulus_gpa": 16.792, "shear_modulus_gpa": 9.188, "failures": [], "structure_from_the_learned_potential": {"cubic_cell_side_angstrom": 14.493, "positions_angstrom": {"S": [[1.187, 8.174, 0.521], [7.074, 4.029, 2.198], [10.467, 8.624, 0.151], [14.385, 1.041, 7.979], [1.701, 11.693, 1.859], [6.868, 3.182, 12.8], [13.126, 10.79, 0.162], [5.11, 10.91, 2.835], [10.773, 6.155, 2.635], [0.308, 13.167, 4.653], [3.94, 6.295, 6.136], [13.129, 14.229, 1.523], [0.192, 9.649, 3.958], [12.956, 5.824, 0.045], [4.482, 0.946, 11.512], [0.952, 7.636, 7.503], [6.649, 9.257, 14.47], [7.402, 2.499, 9.327], [5.416, 12.481, 13.563], [0.219, 2.676, 0.567], [9.119, 11.23, 8.379], [13.723, 4.072, 3.997], [9.595, 14.329, 2.376], [5.518, 0.953, 0.904], [3.705, 4.867, 12.351], [11.834, 10.812, 6.004], [6.892, 6.321, 11.027], [3.971, 8.506, 12.155], [9.263, 5.595, 13.558]], "Sb": [[10.522, 13.91, 13.477], [2.281, 5.593, 1.722], [8.759, 9.186, 11.59], [4.858, 12.315, 6.221], [1.887, 0.925, 6.142], [8.938, 2.632, 11.385], [5.474, 6.22, 8.996], [12.316, 7.351, 5.689], [12.095, 4.469, 5.816], [12.477, 7.633, 1.624], [10.994, 12.482, 4.383], [1.516, 5.645, 6.256], [2.795, 13.868, 1.404], [2.735, 13.173, 7.963], [9.167, 8.797, 8.772], [11.186, 14.343, 9.35], [0.771, 10.25, 13.628], [0.2, 6.37, 3.657], [6.283, 0.357, 13.114], [5.165, 3.376, 0.795], [2.352, 7.641, 10.418], [0.554, 6.44, 13.379], [12.713, 2.965, 12.406], [5.312, 6.582, 12.926], [13.496, 11.805, 2.571], [6.306, 8.999, 8.374], [7.594, 4.578, 7.755], [7.575, 11.524, 14.237], [2.098, 2.101, 13.588], [14.255, 8.561, 11.474], [4.35, 9.69, 0.792], [5.663, 4.85, 4.162], [4.63, 7.198, 2.345], [0.564, 1.049, 2.482], [6.042, 2.725, 6.147], [5.242, 3.27, 10.887], [9.997, 9.145, 5.723], [11.573, 11.455, 9.172], [1.872, 11.314, 4.354], [13.838, 4.31, 8.196], [3.798, 11.916, 10.417], [12.993, 7.084, 8.5], [3.832, 8.404, 4.852], [11.47, 1.433, 2.823], [8.917, 6.932, 1.162], [0.778, 11.059, 7.743], [6.33, 14.044, 7.928], [6.534, 9.118, 5.506], [12.346, 0.387, 5.406], [8.656, 13.697, 6.169], [3.165, 9.751, 8.66], [10.716, 7.206, 12.414], [11.558, 3.258, 9.738], [6.627, 11.826, 9.771], [7.327, 11.937, 2.648], [12.884, 0.162, 11.698], [7.71, 0.68, 3.838], [0.921, 0.37, 10.069], [8.886, 14.219, 11.113], [10.119, 1.595, 6.828]], "Te": [[1.151, 3.121, 11.092], [4.172, 14.358, 4.406], [9.237, 3.028, 4.454], [3.268, 3.225, 3.052], [10.361, 2.211, 14.084], [14.45, 11.819, 10.324], [10.344, 5.798, 9.64], [3.564, 2.853, 7.542], [1.519, 13.838, 13.315], [7.822, 6.602, 5.221], [11.013, 10.88, 11.886], [9.336, 9.913, 2.959]]}}, "structure_relaxed_by_dft": {"cubic_cell_side_angstrom": 14.586, "positions_angstrom": {"S": [[1.561, 7.965, 0.249], [7.093, 3.989, 2.21], [10.395, 8.71, 0.141], [14.451, 1.08, 8.163], [1.787, 11.387, 1.676], [6.982, 3.071, 13.03], [13.194, 10.089, 14.325], [5.14, 10.976, 2.958], [10.9, 6.211, 2.521], [0.287, 13.222, 4.369], [3.946, 6.316, 6.079], [13.06, 14.376, 1.656], [14.497, 9.847, 4.256], [12.972, 6.026, 14.437], [4.916, 0.582, 11.661], [0.94, 7.569, 7.437], [6.84, 9.351, 0.188], [7.445, 2.554, 9.54], [5.592, 12.512, 13.81], [0.258, 2.597, 0.512], [8.363, 11.332, 8.362], [13.797, 4.208, 3.972], [9.582, 14.56, 2.368], [5.392, 0.923, 0.984], [3.59, 5.331, 12.272], [11.617, 11.036, 6.355], [6.996, 6.166, 11.039], [4.264, 8.723, 11.919], [9.267, 5.715, 13.592]], "Sb": [[10.903, 14.409, 13.75], [2.352, 5.584, 1.763], [8.527, 9.185, 11.683], [4.887, 12.417, 6.317], [1.965, 0.98, 6.405], [9.119, 2.933, 11.591], [5.603, 5.939, 8.992], [12.422, 7.597, 5.567], [12.18, 4.714, 5.778], [12.564, 7.913, 1.359], [10.989, 12.631, 4.556], [1.537, 5.619, 6.067], [2.749, 13.658, 1.357], [2.714, 13.146, 8.028], [8.982, 8.969, 8.896], [11.347, 14.528, 9.485], [0.773, 9.909, 13.397], [0.238, 6.48, 3.558], [6.56, 0.278, 13.486], [5.156, 3.362, 0.845], [2.746, 7.452, 10.339], [0.704, 6.089, 13.482], [12.997, 3.309, 12.248], [5.418, 6.739, 12.89], [13.327, 11.896, 2.9], [6.159, 8.669, 8.449], [7.76, 4.518, 7.674], [7.716, 11.621, 0.031], [2.194, 2.084, 13.698], [0.101, 7.95, 11.334], [4.48, 9.787, 0.841], [5.666, 4.87, 4.163], [4.719, 7.209, 2.296], [0.59, 0.949, 2.424], [6.008, 2.746, 6.168], [5.449, 2.952, 11.027], [10.01, 9.21, 5.803], [11.594, 11.585, 9.555], [1.837, 11.282, 4.194], [13.872, 4.702, 8.238], [3.892, 11.631, 10.284], [12.969, 7.452, 8.443], [3.914, 8.435, 4.792], [11.519, 1.497, 2.922], [8.984, 6.893, 1.226], [0.624, 11.136, 7.837], [6.187, 14.357, 8.014], [6.582, 9.031, 5.651], [12.389, 0.424, 5.494], [8.543, 13.927, 6.354], [3.053, 9.645, 8.406], [10.706, 7.393, 12.493], [11.625, 3.487, 9.618], [6.795, 12.32, 10.043], [7.376, 11.944, 2.912], [13.065, 0.442, 11.789], [7.717, 0.79, 3.924], [0.975, 0.408, 10.174], [9.189, 0.008, 11.419], [10.175, 1.67, 6.913]], "Te": [[1.359, 3.099, 11.119], [4.036, 14.411, 4.522], [9.244, 3.111, 4.56], [3.281, 3.166, 3.084], [10.765, 2.608, 14.164], [14.352, 11.782, 10.494], [10.43, 6.043, 9.562], [3.602, 2.938, 7.718], [1.59, 13.909, 13.348], [7.891, 6.522, 5.246], [10.472, 11.241, 12.097], [9.39, 9.908, 3.05]]}}, "run_times": ["melt and quench on a learned NEP in LAMMPS, and an anneal on PET-MAD-S 1.6, 6 runs (99 to 101 atoms): 964 to 1,378 s each on 4 vCPUs (AMD EPYC).", "r²SCAN+rVV10 relaxation in VASP, 6 runs (99 to 101 atoms): 595 to 1,883 s each on 16 vCPUs (AMD EPYC).", "r²SCAN response to a field in VASP, with no result, 3 runs: 148 to 6,172 s each on 16 vCPUs (AMD EPYC).", "r²SCAN+rVV10 elastic constants in VASP, 6 runs (99 to 101 atoms): 772 to 4,244 s each on 16 vCPUs (AMD EPYC, Intel Xeon).", "HSE06 levels in VASP, 4 runs (99 to 101 atoms): 155 to 190 s each on 16 vCPUs (AMD EPYC, Intel Xeon).", "r²SCAN optical spectrum in VASP, 4 runs (99 to 101 atoms): 380 to 905 s each on 16 vCPUs (AMD EPYC, Intel Xeon).", "r²SCAN response to a field in VASP (101 atoms): 4,075 s on 16 vCPUs (AMD EPYC).", "r²SCAN+rVV10 force constants in VASP (101 atoms): 733 s on 16 vCPUs (AMD EPYC)."]}